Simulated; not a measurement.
{"formula": "C12H14BiBr5N2", "space_group": "P2_1/c", "property": "band gap", "method": {"name": "HSE06, without phonons or spin–orbit coupling, but for the values that name the coupling", "program": "dft", "known_error": "In our tests on 56 compounds of Tl, Pb or Bi, HSE06 without spin–orbit coupling missed the measured gap by 0.5 eV on average, and was usually too wide."}, "notes": ["The change that spin–orbit coupling makes to the gap is from HSE06 made self-consistent with it.", "In our tests on 16 gaps under 4 eV, HSE06 with the coupling was 0.2 eV narrower than measured on average, and it can be 1 eV narrower in an ionic crystal.", "Coordinates of k are in the reciprocal axes of the conventional cell."], "values": {"band_gap_eV": 2.21, "gap_type": "direct", "valence_top_at": "zone-boundary point k = (0.5, 0, 0)", "conduction_bottom_at": "zone-boundary point k = (0.5, 0, 0)", "least_direct_gap_eV": 2.21, "band_gap_with_spin_orbit_eV": 1.78, "least_direct_gap_with_spin_orbit_eV": 1.78}, "structure": {"cell": {"a": 5.808, "b": 16.461, "c": 10.054, "beta": 101.89}, "sites": [["N", "4e", 0.4775, 0.2053, 0.4075], ["H", "4e", 0.2242, 0.2219, 0.5223], ["H", "4e", 0.2269, 0.0783, 0.5913], ["H", "4e", 0.2525, 0.5358, 0.1541], ["H", "4e", 0.2763, 0.6804, 0.2099], ["H", "4e", 0.2946, 0.1962, 0.805], ["H", "4e", 0.3917, 0.6933, 0.6791], ["H", "4e", 0.4811, 0.1723, 0.9632], ["Bi", "2a", 0, 0, 0], ["C", "4e", 0.3364, 0.1772, 0.4879], ["C", "4e", 0.3412, 0.0969, 0.5243], ["C", "4e", 0.371, 0.5732, 0.1102], ["C", "4e", 0.3814, 0.6545, 0.1432], ["C", "4e", 0.4651, 0.2083, 0.8711], ["C", "4e", 0.4926, 0.0427, 0.4779], ["Br", "2b", 0.5, 0, 0], ["Br", "4e", 0.0343, 0.1551, 0.1305], ["Br", "4e", 0.079, 0.5813, 0.7539]], "relaxed_in": "r²SCAN+rVV10", "starting_structure": "a measured one from the Crystallography Open Database"}, "ground_state": {"method": "r²SCAN+rVV10", "program": "dft", "energy_above_hull_meV_per_atom": 163, "band_gap_eV": 1.68, "band_gap_with_spin_orbit_eV": 1.51, "magnetic_order": "none"}, "run_times": {"this_property": ["HSE06 single point with band energies, 2 runs (68 atoms, 6 k-points): 22 s (bands at 1 k-point) and 43 s (bands at 6 k-points) on 32 vCPUs (AMD EPYC).", "HSE06+SOC single point with band energies (68 atoms, 6 k-points, bands at 1 k-point): 1.8 min on 32 vCPUs (AMD EPYC).", "Together these used 93 vCPU-minutes."]}}